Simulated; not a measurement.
{"formula": "CaFe2O4", "space_group": "Pnma", "property": "electronic permittivity and Born charges", "method": {"name": "HSE06 perturbation theory, with the ions held, on the structure from r²SCAN+U (U = 2.5 eV on Fe), in its magnetic order", "program": "dft", "known_error": "In our tests of HSE06 on 15 magnetic insulators, beside four in which it gave no value or didn't finish, the electronic permittivity was typically 6% from the measured one, and no crystal's mean error was much over 10%, except in two compounds of Eu, whose values were 20 and 51% too high."}, "notes": ["The indices and the reflectance, at normal incidence, hold well below the gap and above the vibrations, and the polarisability is by Clausius and Mossotti's relation. A single permittivity is a mean over directions, and the single index and the reflectance follow from the mean electronic permittivity. The principal indices are listed lowest first, and the birefringence is their spread.", "Tensors have x along a and y in the plane of a and b, and a Born tensor is that of the atom at its site's listed position, with a row for each direction of the field. An element's sites are numbered in the structure's order.", "The structure's stability wasn't tested in HSE06.", "The remaining notes are on the crystal's structure and ground state.", "In our tests on oxides, the gap in r²SCAN with a U missed measured ones by 0.5 eV on average, and was about as often too wide as too narrow.", "r²SCAN+U can choose the wrong magnetic order, or give one to a crystal that really has none."], "values": {"electronic_permittivity": 5.09, "refractive_index": 2.26, "principal_refractive_indices": [2.205, 2.276, 2.286], "birefringence": 0.081, "reflectance_below_the_gap": 0.149, "electronic_polarisability_Å3_per_formula_unit": 10.3, "electronic_permittivity_tensor": [[4.86, 0, 0], [0, 5.23, 0], [0, 0, 5.18]], "born_charges_e": [{"site": "Ca", "mean": 2.52, "tensor": [[2.75, 0, 0.01], [0, 2.29, 0], [0.07, 0, 2.53]]}, {"site": "Fe1", "mean": 3.72, "tensor": [[3.07, 0, -0.16], [0, 4.04, 0], [-0.1, 0, 4.04]]}, {"site": "Fe2", "mean": 3.71, "tensor": [[3.46, 0, -0.48], [0, 4.25, 0], [-0.38, 0, 3.42]]}, {"site": "O1", "mean": -2.43, "tensor": [[-2.16, 0, 0.02], [0, -2.63, 0], [0.18, 0, -2.5]]}, {"site": "O2", "mean": -2.53, "tensor": [[-3.06, 0, -0.04], [0, -2.68, 0], [-0.07, 0, -1.86]]}, {"site": "O3", "mean": -2.46, "tensor": [[-2.17, 0, -0.04], [0, -2.68, 0], [-0.15, 0, -2.54]]}, {"site": "O4", "mean": -2.53, "tensor": [[-1.89, 0, 0.55], [0, -2.59, 0], [0.54, 0, -3.09]]}]}, "structure": {"cell": {"a": 9.228, "b": 3.021, "c": 10.714}, "sites": [["Ca", "4c", 0.2437, 0.25, 0.1545], ["Fe", "4c", 0.0664, 0.25, 0.3877], ["Fe", "4c", 0.082, 0.25, 0.895], ["O", "4c", 0.0822, 0.25, 0.5737], ["O", "4c", 0.2927, 0.25, 0.8367], ["O", "4c", 0.3803, 0.25, 0.5244], ["O", "4c", 0.4759, 0.25, 0.2825]], "relaxed_in": "r²SCAN+U (U = 2.5 eV on Fe)", "starting_structure": "a calculated one from the Materials Project"}, "ground_state": {"method": "r²SCAN+U", "program": "dft", "energy_above_hull_meV_per_atom": 0, "magnetic_order": "ferrimagnetic"}, "notes_on_the_results": {"notes": ["The remaining notes are on the crystal's structure and ground state.", "Its opposed Fe moments are equal, as in an antiferromagnet, and it counts as ferrimagnetic only because no symmetry relates their sites."]}, "run_times": {"this_property": ["HSE06 single point (28 atoms, 20 k-points, spin-polarised): 54 s on 16 vCPUs (AMD EPYC).", "HSE06 DFPT permittivity and Born charges with their ground state (28 atoms, 20 k-points, further k-points of its own for the field's response, spin-polarised): 10 min on 32 vCPUs (AMD EPYC).", "Together these used 5.7 vCPU-hours."]}}